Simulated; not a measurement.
{"formula": "CeCo9Ge4", "space_group": "I4/mcm", "property": "electric field gradients and quadrupole couplings", "method": {"name": "r²SCAN", "program": "dft", "known_error": "In our tests on 74 crystals, none a known magnet or with a U, 83 quadrupole couplings lay typically 10% from the measured ones, but small ones can be far off, and in four salts with nearly degenerate d orbitals Fe's Mössbauer splittings were mostly 1.6 to 3 times too large."}, "notes": ["The gradients are for atoms at rest. Vzz is the tensor's principal value of largest size. A coupling is the size of eQVzz/h, for the isotope's tabulated quadrupole moment Q (Stone, IAEA, INDC(NDS)-0833, 2021). A site's number counts its element's sites in the structure's order.", "Spin–orbit coupling is left out, which can move the gradients at and beside Ce. In our tests it moved some heavy elements' by next to nothing, and Bi's in Bi₂Se₃ by over half.", "The gradients are those of the magnetic state, whose order, uneven filling of the orbitals or slight distortion can give a site a gradient or an asymmetry that the structure's symmetry forbids. Where it makes a site's atoms differ, the largest is given. An NQR line leaves out the hyperfine field of that order, which would split it.", "The remaining notes are on the crystal's structure and ground state.", "r²SCAN leaves the 4f electron of trivalent Ce at the Fermi level, which can make an insulator a metal. A partly filled 4f shell has several states in r²SCAN, and a calculation can end in one that is up to 0.1 eV per atom above the lowest. r²SCAN puts the magnetic metals Cr, Fe and Co too low in energy beside many of their compounds, so one that has been made can seem unstable, most of all where that element is among its competing phases.", "r²SCAN can give a metal moments that are too large, or that the real one lacks, and can choose the wrong order."], "caution": "Some of these results are doubtful; see the notes after them.", "structure": {"cell": {"a": 7.881, "c": 11.913}, "sites": [["Ce", "4a", 0, 0, 0.25], ["Co", "4d", 0, 0.5, 0], ["Co", "16k", 0.0623, 0.1978, 0], ["Co", "16l", 0.1188, 0.6188, 0.3243], ["Ge", "16l", 0.1756, 0.6756, 0.129]], "relaxed_in": "r²SCAN", "starting_structure": "a calculated one from the Materials Project"}, "values": {"sites": {"Ce": {"Vzz_1e21_V_per_m2": null}, "Co1": {"Vzz_1e21_V_per_m2": -7.14, "asymmetry": 0.53, "Vzz_axis": "at right angles to c", "isotope": "59Co", "quadrupole_coupling_size_MHz": 72.5, "highest_NQR_line_MHz": 15.1}, "Co2": {"Vzz_1e21_V_per_m2": -2.93, "asymmetry": 0.83, "Vzz_axis": "at right angles to c", "isotope": "59Co", "quadrupole_coupling_size_MHz": 29.7, "highest_NQR_line_MHz": 5.9}, "Co3": {"Vzz_1e21_V_per_m2": 4.03, "asymmetry": 0.45, "Vzz_axis": "at 40° to its shortest bond (to Ge)", "isotope": "59Co", "quadrupole_coupling_size_MHz": 41.0, "highest_NQR_line_MHz": 8.59}, "Ge": {"Vzz_1e21_V_per_m2": -5.8, "asymmetry": 0.46, "isotope": "73Ge", "quadrupole_coupling_size_MHz": 27.5, "highest_NQR_line_MHz": 4.5}}}, "ground_state": {"method": "r²SCAN", "program": "dft", "energy_above_hull_meV_per_atom": 31, "magnetic_order": "ferromagnetic", "kind_of_order_is_decided_in_this_method": false}, "notes_on_the_results": {"notes": ["In 10²¹ V/m², Vzz comes out as +1.48 (asymmetry 0.00) at Ce. That isn't given as a value, since the f shell may be partly filled, and this calculation can't be relied on for which of its orbitals are filled.", "By Löwdin's projections, Co1's d orbitals hold 7.76 electrons, and dxy + dx²−y² − (dxz + dyz)/2 − dz² is −0.18, with z along the axis of Vzz; Co2's d orbitals hold 7.77 electrons, and dxy + dx²−y² − (dxz + dyz)/2 − dz² is −0.02, with z along the axis of Vzz; Co3's d orbitals hold 7.91 electrons, and dxy + dx²−y² − (dxz + dyz)/2 − dz² is +0.09, with z along the axis of Vzz. These counts move charge from anions to cations, so they compare only between sites with like neighbours, and to about 0.03 electron. A positive imbalance makes Vzz more positive, but uneven p orbitals, which aren't counted, often outweigh it.", "At Ge, a coarser mesh of k-points may change the gradient by up to a quarter, or by 0.04 × 10²¹ V/m² where it is small.", "Where the asymmetry is near 1, Vzz's sign and axis say little.", "The remaining notes are on the crystal's structure and ground state.", "The magnetic order is undecided, since the lowest states are too close to rank with confidence."]}, "run_times": {"this_property": ["r²SCAN single point with electric field gradients, 2 runs (28 atoms, spin-polarised): 3.5 min (144 k-points) and 4.0 min (7×7×7 k-mesh) on 16 vCPUs (Intel Xeon).", "r²SCAN single point (28 atoms, 245 k-points, spin-polarised): 68 s on 16 vCPUs (AMD EPYC).", "Together these used 2.3 vCPU-hours."]}}